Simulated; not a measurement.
{"formula": "KTl2NpF8", "space_group": "I-4m2", "property": "magnetic ground state among collinear orders", "method": {"name": "r²SCAN+U (U = 1 eV on Np)", "program": "dft", "known_error": "Our tests don't give its error for the magnetic order of a compound of Np or Pu, and it can choose the wrong order, or give one to a crystal that really has none."}, "notes": ["The moments are spins alone, and a site's is that within a sphere whose radius is about 0.4 of its atom's shortest bond.", "The values with spin–orbit coupling rest on a further run, with no atom moved and the spins started along c. All the others leave it out. A small change in an actinide's spin doesn't show that the coupling matters little.", "The moments on neptunium are the spins alone, without the orbital moment, which opposes the spin and is usually as large or larger. The real moments on neptunium, and their order, may be quite different, or they may vanish."], "caution": "Some of these results are doubtful; see the notes after them.", "values": {"magnetic_order": "ferromagnetic", "kind_of_order_is_decided_in_this_method": false, "net_moment_μB_per_formula_unit": 2.0, "magnetisation_T": 0.11, "site_moments_μB": {"Np": 1.84}, "with_spin_orbit": {"sizes_of_spin_moments_μB": {"Np": 1.73}, "net_spin_moment_μB_per_formula_unit": 1.89}, "without_it_on_the_same_k_points": {"sizes_of_spin_moments_μB": {"Np": 1.84}, "net_spin_moment_μB_per_formula_unit": 2.0}, "list_of_orders": [{"order": "parallel spins", "energy_meV_per_magnetic_atom": 0}, {"order": "spins opposed in all of the Np–Np pairs at 6.09 Å and half at 7.32 Å", "energy_meV_per_magnetic_atom": 0.2}, {"order": "spins opposed in half of the Np–Np pairs at 6.09 Å and half at 7.32 Å", "energy_meV_per_magnetic_atom": 0.5}, {"order": "spins opposed in none of the Np–Np pairs at 6.09 Å and all at 7.32 Å", "energy_meV_per_magnetic_atom": 0.8}]}, "structure": {"cell": {"a": 6.095, "c": 11.826}, "sites": [["K", "2a", 0, 0, 0], ["Tl", "2b", 0, 0, 0.5], ["Tl", "2c", 0, 0.5, 0.25], ["Np", "2d", 0, 0.5, 0.75], ["F", "16j", 0.2055, 0.2903, 0.8577]], "relaxed_in": "r²SCAN+U (U = 1 eV on Np)", "starting_structure": "a calculated one from the Alexandria database"}, "ground_state": {"method": "r²SCAN+U", "program": "dft", "energy_above_hull_meV_per_atom": 78}, "notes_on_the_results": {"notes": ["By their coarse meshes of k-points, the list's energies can be several meV off.", "The lowest orders that were compared lie within 1 meV per magnetic atom of each other, so in this method the crystal would order only below about 10 K, if at all, unless other pairs of spins couple more strongly.", "The magnetic order is undecided, since the lowest states are too close to rank with confidence. One of them has opposed spins and no net moment, and the values are for another.", "This is the lowest state found from five collinear starts. The list's distances and energies, per Np, are from rougher runs with fewer k-points, on the structure relaxed from parallel spins. With the full k-points, and relaxed only where that promised a gain, the best other state lies 0.3 meV per Np higher. The gap depends on the order: in r²SCAN+U and on the same k-points, another state, with opposed spins and no net moment, has a gap that is 0.16 eV wider. The list leaves out the state without moments, which lies at +1625.", "The electrons with a U may settle in several states, and this is the lowest that a search found in this cell. The orbitals with a U have less symmetry than the starting structure, and the atoms were free to follow. A run that starts from free atoms' orbitals, with high parallel spins, ends instead in a metal. That lies 26 meV per atom above the lowest state that a search of the orbitals finds, with both on a starting guess that a learned potential had relaxed and DFT hadn't."]}}